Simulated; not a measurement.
{"formula": "K3CeNp2S6", "space_group": "C2/m", "property": "refractive index and optical absorption", "method": {"name": "r²SCAN+rVV10 by independent particles, moved to HSE06's gap, without excitons, local fields, phonons or spin–orbit coupling", "program": "dft", "known_error": "We have no test on magnets, and in our tests on 54 other crystals with direct gaps over 1.2 eV, it missed the refractive index measured below the gap by 3% on average."}, "notes": ["Spin–orbit coupling, which is left out, splits a partly filled f shell, and may change the gap and this spectrum markedly.", "The onsets share the error of HSE06's gap. We have no test on such magnets, and in our tests on four magnetic dioxides of actinides HSE06 missed the measured gap by 0.3 eV on average.", "Coordinates of k are in the reciprocal axes of the conventional cell.", "The remaining notes are on the crystal's structure and ground state.", "r²SCAN leaves the 4f electron of trivalent Ce at the Fermi level, which can make an insulator a metal. A partly filled 4f shell has several states in r²SCAN, and a calculation can end in one that is up to 0.1 eV per atom above the lowest.", "A partly filled 5f shell has several states in r²SCAN, and a calculation can end in one that is up to 0.1 eV per atom above the lowest, with another gap and another ranking of the magnetic orders.", "The ground state's moments on neptunium are the spins alone, without the orbital moments that spin–orbit coupling brings. The real moments on neptunium, and their order, may be quite different, or they may vanish.", "r²SCAN puts the filled 5f levels of neptunium too high and the empty ones too low, so the real gap may be much wider than r²SCAN's.", "r²SCAN+rVV10 can choose the wrong magnetic order, or give one to a crystal that really has none."], "caution": "Some of these results are doubtful; see the notes after them.", "structure": {"cell": {"a": 7.228, "b": 12.524, "c": 7.636, "beta": 108.4}, "sites": [["K", "2a", 0, 0, 0], ["K", "4g", 0, 0.3343, 0], ["Ce", "2d", 0, 0.5, 0.5], ["Np", "4h", 0, 0.1669, 0.5], ["S", "4i", 0.2324, 0, 0.708], ["S", "8j", 0.2379, 0.3315, 0.7084]], "relaxed_in": "r²SCAN+rVV10", "starting_structure": "a calculated one from the Alexandria database"}, "values": {"refractive_index_at_long_wavelengths": 2.29, "electronic_permittivity": 5.26, "refractive_index_at_589_nm": 2.74, "refractive_index_at_589_nm_by_polarisation": {"perpendicular to the ab plane": 2.15, "at 12° from a": 2.99, "at 12° from b": 2.99}, "birefringence_at_long_wavelengths": 0.339, "birefringence_at_589_nm": 0.845, "abbe_number": null, "onset_of_direct_absorption_at_1_per_μm_eV": 2.13, "onset_above_band_gap_eV": 0.49, "onset_of_direct_absorption_at_10_per_μm_eV": 2.36, "direct_absorption_at_589_nm_per_μm": 0.67, "efficiency_of_an_ideal_solar_cell_0.5_μm_thick_by_direct_absorption_percent": 18.2}, "ground_state": {"method": "r²SCAN+rVV10", "program": "dft", "energy_above_hull_meV_per_atom": 0, "magnetic_order": "ferromagnetic", "kind_of_order_is_decided_in_this_method": false}, "notes_on_the_results": {"notes": ["Every transition is moved up by 1.21 eV, which makes the least direct gap 1.75 eV, as in HSE06. The band gap in HSE06 is 1.64 eV, and without phonons nothing is absorbed between the two.", "The transition across r²SCAN+rVV10's least direct gap, at the zone-boundary point k = (0, 1, 0), is weak: its Kane energy 2|p|²/m is 0.01 eV, as a mean over polarisations. The first transition at that point whose mean Kane energy is 1 eV or more lies 2.73 eV higher.", "Direct absorption that is under 1 per μm, but can still matter in a thick piece, begins at the least direct gap of 1.75 eV.", "Some polarisation reaches 1 per μm at 2.12 eV, and at 2.56 eV all of them do, a spread of 0.43 eV. The first polarisation lies at 3° from b and the last perpendicular to the ab plane, 90° apart.", "Up to 9 eV, the mean ε₂, smoothed by 0.1 eV, has peaks of 5.0 at 2.6 eV and 5.2 at 5.7 eV.", "Light of 589 nm lies above the direct gap, so the index there is the real part of a complex one, which we haven't tested and which can change fast with the wavelength. The mean index rises by 0.3949 from 656 to 486 nm, for an Abbe number of 4.4, which doesn't count, since the crystal absorbs at or near those wavelengths.", "Sunlight (AM1.5G) offers 24.4 mA/cm² above the band gap of 1.64 eV, of which a film 500 nm thick on a mirror, with no reflection at its front, absorbs 14.9 by direct transitions. With only the radiative loss of a perfect absorber with that gap, a film's efficiency would be 18.2%. That is as uncertain as the absorption near the edge.", "The shift exceeds the gap that it corrects, so the strength of the absorption near the edge is uncertain. Where that absorption is strong, the index is uncertain too, even at long wavelengths. In a magnet one shift for all transitions is crude, and those within an ion's own shell, which colour many such crystals, are missing. Its magnetic order, with its orbitals, has less symmetry than the given structure, and so adds to any difference between polarisations. Domains, or warmth, would average that part out. With Np, spin–orbit coupling could lower the edge by anything from almost nothing to about 1.2 eV, and no value from this spectrum is corrected for that. If p, d or f levels of Np form a band edge, spin–orbit coupling mixes them, which can brighten a weak or forbidden transition, though not one that parity forbids, and can shrink the spread between polarisations. r²SCAN+rVV10 misplaces the f levels of Ce and Np, so the transitions from or to them are unreliable.", "The remaining notes are on the crystal's structure and ground state.", "The magnetic order is undecided, since an order that lay near or below parallel spins in rougher runs has no final run on this structure."]}, "run_times": {"this_property": ["HSE06 single point with band energies, 2 runs (12 atoms, 3×3×3 k-mesh, bands at 7 k-points, spin-polarised): 8.8 to 69 min each on 16 vCPUs (Intel Xeon).", "PBEsol+U single point, 2 runs (12 atoms, 8 k-points, spin-polarised): 38 s to 5.3 min each on 4 vCPUs (Intel Xeon).", "PBEsol+U search for the lowest filling of the orbitals (12 atoms, 8 k-points, spin-polarised, light settings): 6.0 min on 4 vCPUs (Intel Xeon).", "r²SCAN+rVV10 single point with independent-particle optics, 2 runs (12 atoms, 5×5×5 k-mesh, spin-polarised): 23 min (1 k-point for the optics, 55 empty bands) and 39 min (95 empty bands, k·p interpolation between the k-points) on 16 vCPUs.", "Together these used 38 vCPU-hours."]}}